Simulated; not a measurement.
{"formula": "InN", "space_group": "P6_3mc", "property": "a dopant's or impurity's charge states, levels and formation energy", "of": {"defect": "Cr on In's site"}, "series": ["Guests on In's site in InN (P6_3mc)", "Cr on In's site in different crystals"], "results": {"r²SCAN": {"method": {"name": "r²SCAN supercell at one k-point, searched from several starting structures in PBEsol, corrected for its size, and set against HSE06's band edges, with the energies of the states that are stable or nearly so from a larger supercell of 140 atoms at four k-points", "program": "VASP 6.6.1 for the supercells and the alignment of the band edges, and our DFT code for the host's permittivities, gap in HSE06 and competing phases, with our own scripts for the search, the relaxations and the size correction", "known_error": "As it's run here, against 45 measured levels of 3d metals on a site (19 in Si or Ge), this method was 0.21 eV off on average, or 17% of the gap (101% at worst), and mostly too high, where guessing mid-gap is 24% off. Any that it didn't find in the gap (8) count as at its edge. That missed our pass mark, since it often mistook the change from one guest to another. As it's run here, 30 levels of 3d metals were 0.19 eV from measured ones on average, or 22% of their mean depth, and mostly too high. Any that it didn't find in the gap (1) count as at its edge. For impurities of all sorts it missed our pass mark in Ge, since it lacked over a fifth of the levels and it often mistook the change from one guest to another: 29 levels were 24% of the gap off on average, and mostly too high. The tests of the method as it's run here weren't blind: the calculation, and our rules for which values count, were refined after results on those cases had been seen, though nothing was fitted to them. With earlier builds and no larger supercell, a blind test passed our mark on 28 levels of Ti to Cu, nearly all in tetrahedral semiconductors, whose depths were 0.18 eV from measured ones on average (21% of the mean depth), though both in gaps of over 3.5 eV were 0.8 eV too high. Formation energies were checked only for 8 interstitial 3d metals in Si, and were 0.43 eV (16%) from measured ones on average, and mostly too low.", "formation_energies": "They are VASP's, all lowered by 0.01 eV, which is our DFT code's difference from it on single points at a charge of +3, each with its own elements. That is because VASP's PAW files here are lighter."}, "values": {"host_band_gap_in_HSE06_eV": 0.68, "stable_charges": [3, 2, 1, 0], "further_charges_may_be_stable": true, "transition_levels": [{"charges": "+3/+2", "above_valence_band_eV": 0.43, "below_conduction_band_eV": 0.25}, {"charges": "+2/+1", "above_valence_band_eV": 0.49, "below_conduction_band_eV": 0.19}, {"charges": "+1/0", "above_valence_band_eV": null, "below_conduction_band_eV": null}], "formation_energy_with_fermi_level_at_valence_band_top_eV": {"+3": -1.31, "+2": -0.89, "+1": -0.39, "0": null}, "formation_energy_with_fermi_level_in_mid_gap_eV": -0.29, "growth_for_these_energies": {"chemical_potentials_from_elements_at_0_K_eV": {"Cr": -1.55, "In": 0.0}, "in_equilibrium_with": ["elemental In", "solid CrN from the Materials Project"]}, "unpaired_electrons": {"+3": 0, "+2": 1, "+1": 2}}, "bader_charges": {"method": "Bader's partition of r²SCAN's density in our DFT code, on VASP's structures and spins, in units of e. They are usually much smaller than formal charges.", "by_the_cell's_charge": {"+3": {"guest": 1.88, "atom_that_it_replaces": 1.55, "nearest_neighbours": [{"element": "N", "count": 4, "mean_charge": -1.35, "in_the_perfect_crystal": -1.55}]}, "+2": {"guest": 1.82, "atom_that_it_replaces": 1.55, "nearest_neighbours": [{"element": "N", "count": 4, "mean_charge": -1.42, "in_the_perfect_crystal": -1.55}]}, "+1": {"guest": 1.75, "atom_that_it_replaces": 1.55, "nearest_neighbours": [{"element": "N", "count": 4, "mean_charge": -1.49, "in_the_perfect_crystal": -1.55}]}}}, "second_code": {"method": "Our DFT code repeated the stable states in r²SCAN as single points on VASP's structures and spins, with its own PAW files and its own energies of the elements. It then searched each for a lower electronic state, with the spin free and the atoms held. The structures, the band edges, any change in a larger supercell and any hydrogen-like estimate are taken from the first calculation, so those aren't checked.", "levels_above_valence_band": {"(+3/+2)": {"VASP_eV": 0.43, "dft_eV": 0.45, "difference_as_percent_of_the_gap": 2.8}, "(+2/+1)": {"VASP_eV": 0.49, "dft_eV": 0.5, "difference_as_percent_of_the_gap": 1.6}}, "formation_energy_from_the_elements_in_mid_gap": {"VASP_eV": -1.83, "dft_eV": -1.84, "difference_as_percent": -0.5}, "search_by_charge": {"+3": "It found no state more than 0.05 eV lower.", "+2": "It found no state more than 0.05 eV lower.", "+1": "It found no state more than 0.05 eV lower."}}}, "HSE06": {"method": {"name": "HSE06 supercell at one k-point, with the atoms relaxed from where r²SCAN left them after a search in PBEsol, and corrected for its size, with r²SCAN's changes of energy in a larger supercell of 140 atoms at four k-points", "program": "Our DFT code, after the semilocal runs in VASP 6.6.1, with our own scripts for the search, the relaxations and the size correction", "known_error": "As it's run here, against 45 measured levels of 3d metals on a site (19 in Si or Ge), this method was 0.18 eV off on average, or 16% of the gap (101% at worst), where guessing mid-gap is 24% off. Any that it didn't find in the gap (7) count as at its edge. That missed our pass mark, since it often mistook the change from one guest to another. As it's run here, 30 levels of 3d metals were 0.18 eV from measured ones on average, or 21% of their mean depth. Any that it didn't find in the gap (5) count as at its edge. For impurities of all sorts it missed our pass mark in Ge, since it lacked over a fifth of the levels and it often mistook the change from one guest to another: 30 levels were 24% of the gap off on average, and mostly too high. The tests of the method as it's run here weren't blind: the calculation, and our rules for which values count, were refined after results on those cases had been seen, though nothing was fitted to them."}, "values": {"host_band_gap_eV": 0.68, "stable_charges": [2, 1, 0], "further_charges_may_be_stable": true, "transition_levels": [{"charges": "+2/+1", "above_valence_band_eV": 0.01, "below_conduction_band_eV": 0.67}, {"charges": "+1/0", "above_valence_band_eV": null, "below_conduction_band_eV": null}]}}, "DD-RSH-CAM": {"method": {"name": "DD-RSH-CAM supercell at one k-point, with the atoms relaxed from where r²SCAN left them after a search in PBEsol, and corrected for its size, with r²SCAN's changes of energy in a larger supercell of 140 atoms at four k-points", "program": "Our DFT code, after the semilocal runs in VASP 6.6.1, with our own scripts for the search, the relaxations and the size correction", "known_error": "As it's run here, against 42 measured levels of 3d metals on a site (19 in Si or Ge), this method was 0.23 eV off on average, or 19% of the gap (89% at worst), where guessing mid-gap is 24% off. Any that it didn't find in the gap (7) count as at its edge. That missed our pass mark, since it often mistook the change from one guest to another. It gave no value for 3 more. As it's run here, 27 levels of 3d metals were 0.44 eV from measured ones on average, or 51% of their mean depth. We count that as a miss. Any that it didn't find in the gap (7) count as at its edge. It gave no value for 3 more, which may be the harder ones. For impurities of all sorts it missed our pass mark in Ge, since it lacked over a fifth of the levels and it often mistook the change from one guest to another: 30 levels were 23% of the gap off on average, and mostly too high. The tests of the method as it's run here weren't blind: the calculation, and our rules for which values count, were refined after results on those cases had been seen, though nothing was fitted to them."}, "values": {"host_band_gap_eV": 0.68, "stable_charges": [1, 0], "further_charges_may_be_stable": true, "transition_levels": [{"charges": "+1/0", "above_valence_band_eV": null, "below_conduction_band_eV": null}]}}}, "formation_energy_from_the_elements_in_mid_gap": {"about": "The guest comes from its element at 0 K, and any atom that it replaces returns to its own, so no compound limits their chemical potentials. The Fermi level is in the middle of HSE06's gap, and each method has its own lowest charge there. The elements have r²SCAN's structures and magnetic orders in each method, but for weak moments and moves worth under 0.05 eV, and any change that r²SCAN found in a larger supercell is added in each. Unless it's noted otherwise, the r²SCAN and rev-vdW-DF2 values are VASP's, shifted by our DFT code's difference from it on single points in r²SCAN. The HSE06 value comes from the same code and supercells as its levels, with no dispersion forces. The rev-vdW-DF2 value comes from single points in VASP on r²SCAN's structures and spins, at each charge within 0.5 eV of the lowest in r²SCAN. HSE06's and rev-vdW-DF2's formation energies haven't been checked against measurements.", "r²SCAN": {"program": "VASP, shifted towards our DFT code", "charge": 3, "energy_eV": -1.84}, "HSE06": {"no_value": "It isn't settled in this method."}, "rev-vdW-DF2": {"program": "VASP, shifted towards our DFT code", "charge": 3, "energy_eV": -2.4}, "agreement": {"on_the_sign": "they agree", "spread_eV": 0.56, "spread_as_percent_of_the_mean_size": 26}}, "explaining_quantities": {"about": "These are for the first supercell, and the charges that came out stable, except those whose energy is only an estimate. Each functional relaxes from the last one's structure, and stops once it's predicted to gain under 8 meV more (16 in r²SCAN, after its first step), so distances may be a few hundredths of an Å off its own minimum, or still the last one's. One k-point can split bonds that should be equal, by as much as 6% for a soft centre in a narrow gap, and so a splitting of that size doesn't show a real distortion. A guest's move off its site may be false too. Orbitals are Kohn–Sham ones at the supercell's one k-point, which misses the band edges, and count from that functional's own valence-band top with no correction for the cell's charge, so they aren't transition levels. The nearest atoms needn't all be bonded.", "host_band_edges_on_r²SCAN's_structure_with_the_mean_potentials_aligned": {"r²SCAN": {"valence_band_top_eV": 0.0, "conduction_band_bottom_eV": 0.08}, "HSE06": {"valence_band_top_eV": -0.49, "conduction_band_bottom_eV": 0.19}}, "host_static_permittivity_in_HSE06_principal_values": [12.0, 12.0, 13.5], "r²SCAN": {"moments_and_shares": "within VASP's atomic spheres", "nearest_atoms_of_the_replaced_atom_Å": {"N": [2.16, 2.16, 2.16, 2.17]}, "by_charge": {"+3": {"nearest_atoms_Å": {"N": [1.77, 1.79, 1.79, 1.8]}, "guest_off_its_site_Å": 0.01, "largest_move_of_a_host_atom_Å": 0.39, "the_cell's_moment_μB": 0, "highest_filled_orbital": {"eV": -0.22, "percent_on_the_guest": 0}, "lowest_empty_orbital": {"eV": 0.79, "percent_on_the_guest": 62}}, "+2": {"nearest_atoms_Å": {"N": [1.82, 1.84, 1.84, 1.85]}, "guest_off_its_site_Å": 0.01, "largest_move_of_a_host_atom_Å": 0.35, "the_cell's_moment_μB": 1, "moment_on_the_guest_μB": 1.02, "highest_filled_orbital": {"eV": 0.2, "percent_on_the_guest": 57}, "lowest_empty_orbital": {"eV": 0.7, "percent_on_the_guest": 63}}, "+1": {"nearest_atoms_Å": {"N": [1.89, 1.9, 1.9, 1.9]}, "guest_off_its_site_Å": 0.01, "largest_move_of_a_host_atom_Å": 0.29, "the_cell's_moment_μB": 2, "moment_on_the_guest_μB": 1.81, "highest_filled_orbital": {"eV": 0.26, "percent_on_the_guest": 56}, "lowest_empty_orbital": {"eV": 1.2, "percent_on_the_guest": 11}}}}, "HSE06": {"moments_and_shares": "Hirshfeld's and Voronoi's, in our DFT code", "nearest_atoms_of_the_replaced_atom_Å": {"N": [2.16, 2.16, 2.16, 2.17]}, "by_charge": {"+2": {"nearest_atoms_Å": {"N": [1.81, 1.83, 1.84, 1.84]}, "guest_off_its_site_Å": 0.01, "largest_move_of_a_host_atom_Å": 0.35, "the_cell's_moment_μB": 1, "moment_on_the_guest_μB": 1.1, "highest_filled_orbital": {"eV": -0.25, "percent_on_the_guest": 3}, "lowest_empty_orbital": {"eV": 1.5, "percent_on_the_guest": 54}}, "+1": {"nearest_atoms_Å": {"N": [1.9, 1.91, 1.91, 1.91]}, "guest_off_its_site_Å": 0.01, "largest_move_of_a_host_atom_Å": 0.27, "the_cell's_moment_μB": 2, "moment_on_the_guest_μB": 1.96, "highest_filled_orbital": {"eV": -0.22, "percent_on_the_guest": 5}, "lowest_empty_orbital": {"eV": 1.83, "percent_on_the_guest": 6}}}}, "DD-RSH-CAM": {"moments_and_shares": "Hirshfeld's and Voronoi's, in our DFT code", "nearest_atoms_of_the_replaced_atom_Å": {"N": [2.16, 2.16, 2.16, 2.17]}, "by_charge": {"+1": {"is_settled": false, "nearest_atoms_Å": {"N": [1.9, 1.91, 1.91, 1.91]}, "guest_off_its_site_Å": 0.01, "largest_move_of_a_host_atom_Å": 0.27, "the_cell's_moment_μB": 2, "moment_on_the_guest_μB": 2.09, "highest_filled_orbital": {"eV": -0.25, "percent_on_the_guest": 0}, "lowest_empty_orbital": {"eV": 2.0, "percent_on_the_guest": 5}}}}}, "structure": {"host": {"relaxed_in": "r²SCAN", "relaxed_by": "our DFT code", "cell": {"a": 3.547, "c": 5.722}, "sites": [["In", "2b", "1/3", "2/3", 0], ["N", "2b", "1/3", "2/3", 0.3794]], "starting_structure": "a measured one from the Crystallography Open Database"}, "defect_in_r²SCAN": {"supercell_vectors_Å": [[10.642, 0.0, 0.0], [5.321, 9.217, 0.0], [0.0, 0.0, 11.444]], "the_16_nearest_atoms_from_the_guest_by_charge_Å": {"+3": [["N", 0.0, 0.0, 1.77], ["N", 1.47, -0.84, -0.58], ["N", 0.01, 1.69, -0.58], ["N", -1.48, -0.85, -0.58], ["In", 1.8, -1.05, 2.82], ["In", -0.01, 2.08, 2.82], ["In", -1.82, -1.05, 2.82], ["In", 0.0, 2.01, -2.9], ["In", -1.75, -1.01, -2.89], ["In", 1.74, -1.01, -2.9], ["In", -3.55, 0.04, 0.0], ["In", -1.74, -3.1, 0.0], ["In", 3.56, 0.04, 0.0], ["In", 1.82, 3.06, 0.0], ["In", -1.82, 3.06, 0.0], ["In", 1.74, -3.11, 0.0]], "+2": [["N", 0.0, 0.0, 1.82], ["N", 1.52, -0.84, -0.6], ["N", 0.03, 1.74, -0.6], ["N", -1.52, -0.88, -0.57], ["In", -0.01, 2.06, 2.8], ["In", 1.78, -1.04, 2.8], ["In", -0.01, 2.0, -2.86], ["In", 1.73, -1.01, -2.86], ["In", -1.8, -1.04, 2.81], ["In", -1.75, -1.01, -2.86], ["In", -3.53, 0.04, 0.0], ["In", -1.74, -3.08, 0.0], ["In", 3.54, 0.03, 0.01], ["In", 1.8, 3.05, 0.0], ["In", -1.79, 3.06, 0.0], ["In", 1.75, -3.08, 0.0]], "+1": [["N", 0.0, 0.0, 1.89], ["N", -1.56, -0.9, -0.6], ["N", 0.01, 1.81, -0.6], ["N", 1.57, -0.89, -0.6], ["In", 1.77, -1.02, 2.8], ["In", 0.0, 2.04, 2.8], ["In", 0.0, 2.0, -2.83], ["In", -1.77, -1.02, 2.81], ["In", 1.74, -1.01, -2.83], ["In", -1.74, -1.01, -2.83], ["In", -3.52, 0.02, 0.01], ["In", -1.74, -3.06, 0.01], ["In", -1.77, 3.05, 0.01], ["In", 1.76, -3.06, 0.01], ["In", 1.79, 3.05, 0.01], ["In", 3.53, 0.03, 0.01]]}}}, "notes": {"on all the methods": ["Charges from +3 to +1 were calculated, in a supercell of 72 atoms whose images lie 10.6 Å apart. There, at one mean-value k-point, away from Γ, VASP relaxed 26 defect structures with PBEsol, and then, with r²SCAN, the best at each charge that the defect held. A relaxation stops, often at its first step in the second functional, once it is predicted to gain under 4 meV more in the first or 8 meV in the second (16 after its first step), and that gain is counted. One that runs out of steps may have up to 50 meV left. The size correction (after Kumagai and Oba) uses a static permittivity of 12.0 to 13.5 by axis, from our DFT code's perturbation theory with HSE06. That permittivity may not be converged. Of the structures in PBEsol, 12 began from random distortions, at charges of +3, +2 and +1. Where PBEsol left other forms near the best there, the lowest few were relaxed in r²SCAN too. That stage found no clearly lower state that is counted.", "Only the nearest neighbours are listed, so longer bonds may be left out.", "Every value leaves out spin–orbit coupling.", "The host was relaxed with its symmetry kept. On a coarser k-mesh that both codes took, VASP's gap with the supercell's PAW files differs from our DFT code's in HSE06 by −0.010 eV (−1.4%), and in DD-RSH-CAM by +0.002 eV (+0.3%).", "DD-RSH-CAM's share of exact exchange comes from the electronic permittivity in HSE06, since r²SCAN nearly closes the gap, and wasn't made self-consistent. Fitted to the screening in the random-phase approximation on r²SCAN's bands, its inverse range is 1.35 Å⁻¹.", "The search can still miss a lower structure. In 91 settled defects of a random sample, twelve further random starting structures at each charge that they held lowered the least energy at some Fermi level by over 0.1 eV in 11, in r²SCAN's first supercell. The median of those falls was 0.4 eV (17% of the gap), and the largest 1.9 eV. Counting unstable charges too, 27 of 424 states fell by over 0.1 eV. This record's values include no such further random structures.", "To scale any error here, 0.1 eV is 15% of this crystal's gap in HSE06. The tests and other runs of ours that the methods' notes cite mostly used earlier builds of the programs."], "on r²SCAN": ["Aligned by the mean electrostatic potential, HSE06's valence-band top lies 0.49 eV below r²SCAN's, and its conduction-band bottom 0.11 eV above r²SCAN's, whose gap is 0.08 eV with the supercell's settings. Unless it is said below, a deep level stays put while those edges move, so its depth changes by that edge's shift.", "With r²SCAN, VASP also relaxed the states that are stable or nearly so in a larger supercell, of 140 atoms whose images lie 13.6 Å apart, and corrected them likewise. That changed their energies by −0.16 eV at +3, −0.04 eV at +2, −0.04 eV at +2 with the electron trapped and −0.04 eV at +1. In that cell they and the perfect crystal were last relaxed with four k-points in place of one, which by itself changed their energies by up to 0.02 eV, except that a state with a trapped or a widely spread carrier kept one, and takes that change from a state without it. The results include those changes, while the structures and the relaxation that follows a capture are the first cell's. Any other charge takes the change of the nearest one that was repeated without a trapped carrier. Counting from the valence-band top, the first cell alone gave (+3/+2) at 0.31 eV; (+2/+1) at 0.49 eV; (+1/0) not settled. A still larger cell might move (+3/+2) and the formation energy by up to as much again, either way.", "The level (+1/0) isn't given: a further electron may well be held like the one before it, but this method can't show how deeply. It isn't known whether the defect can turn negative.", "At a charge of +3, it has 4 N at 1.77 to 1.80 Å, where In had 4 N at 2.16 Å. At a charge of +2, with one unpaired electron and 79% of the atoms' spin on one Cr, it has 4 N at 1.82 to 1.85 Å, where In had 4 N at 2.16 Å. At a charge of +1, with two unpaired electrons and 86% of the atoms' spin on one Cr, it has 4 N at 1.90 Å, where In had 4 N at 2.16 Å.", "By these energies the crystal can't form from N₂ at 1000 K and 1 bar (−1.03 eV for N), so the growth that needs the least of that gas is taken, whether or not it is the best.", "At a charge of +2 the defect can capture a hole from the valence-band top, which frees 0.43 eV. The atoms then move, by 1.2 amu^½ Å in mass-weighted distance, and give 0.36 eV to phonons, so the emission peaks at 0.07 eV. Of that relaxation, 0.13 eV is the correction for the cell's size, mostly for the ions' polarisation beyond it. The motion and its forces are only those within the cell. By the forces that set off that motion, the phonons' mean energy is 76 meV, and so the Huang–Rhys factor is 4.7. That makes the band 0.39 eV wide at half its height in the cold, and 0.41 eV at 300 K. The two states' parabolas cross 0.00 eV up, which is the classical barrier to capture without light. Any error in HSE06's gap passes into these energies. Stiff modes rule the phonons' mean energy, so the Huang–Rhys factor is a lower bound. This isn't the light of a transition within Cr's own d or f shells, which wasn't calculated. By these energies so much of what the capture frees goes to phonons that it would hardly give light, so its peak and width are only for information. In our tests of an earlier version of this method in GaN, emission peaks were 0.15 to 0.9 eV too low, or 4 to 26% of its gap.", "Where Cr has a partly filled d or f shell, its levels are less sure, since r²SCAN misplaces such a shell.", "These numbers aren't settled, and are only for information. With the Fermi level at the valence-band top, the formation energy came out at 0.28 eV or less at a charge of 0. A bound isn't a run's energy, but that of the next charge with a weakly bound carrier added.", "With the Fermi level less than 0.44 eV above the valence-band top its energy is below zero, so it would form until it had pushed the Fermi level back.", "The level (+3/+2) lies inside r²SCAN's own valence band, and would leave the gap if it moved with that edge to HSE06's. The charge +2 is stable by only 0.03 eV, which is within this method's error, so it may not be stable at all.", "The chemical potentials rest on energies at 0 K in r²SCAN, by our DFT code, of the elements, the host and any competing phases, each relaxed within its symmetry and searched for lower magnetic states in small cells. Those phases were picked from lists of known and predicted crystals by earlier calculations and learned potentials' estimates, so one may have been missed. Unmeasured cells that seem to be only the host with a little of the guest weren't counted."], "on HSE06": ["Our DFT code then relaxed the perfect cell and four of the defect's structures in HSE06, on the same lattice. The perfect cell's atoms hardly moved. The valence-band top and the gap of 0.68 eV are HSE06's by our DFT code for the crystal's own cell, whose atoms were relaxed likewise, but on a k-mesh and with its symmetry kept. That hardly changed the gap.", "At each structure's end our DFT code searched for a lower electronic state, with the net spin free. The atoms were held in that search, so it can miss a state that is lower only once they have moved. For the states that count it found none more than 0.03 eV lower.", "With r²SCAN, VASP also relaxed the states that are stable or nearly so in a larger supercell, of 140 atoms whose images lie 13.6 Å apart, and corrected them likewise. That changed their energies by −0.16 eV at +3, −0.04 eV at +2 and −0.04 eV at +1. In that cell they and the perfect crystal were last relaxed with four k-points in place of one, which by itself changed their energies by up to 0.02 eV, except that a state with a trapped or a widely spread carrier kept one, and takes that change from a state without it. HSE06 wasn't run in that cell, and its energies at those charges are given the same changes. A still larger cell might move a level by up to as much again, either way. Any other charge takes the change of the nearest one that was repeated without a trapped carrier. Where its own electron is spread and not trapped, that state takes the change of the one without it.", "As the Fermi level rises through the gap, the defect's charge goes from +2 to +1, then 0. (+2/+1) lies 0.01 eV above the valence-band top and 0.67 eV below the conduction-band bottom. (+1/0) isn't settled: at a charge of 0, a further electron may well be held like the one before it, but this method can't show by how much. It isn't known whether the defect can turn negative.", "Counting from the valence-band top, the study from r²SCAN's energies, in the same gap, has (+3/+2) at 0.43 eV; (+2/+1) at 0.49 eV; (+1/0) not settled.", "At a charge of +2, with one unpaired electron and 81% of the atoms' spin on one Cr, it has 4 N at 1.81 to 1.84 Å, where In had 4 N at 2.16 Å. At a charge of +1, with two unpaired electrons and 89% of the atoms' spin on one Cr, it has 4 N at 1.91 Å, where In had 4 N at 2.16 Å.", "The defect's own relaxation in HSE06 gained 0.03 eV at +3, 0.01 eV at +2 and 0.01 eV at +1.", "Where Cr has a partly filled d or f shell, its levels are less sure, since its starting structures and spins come from semilocal functionals, and a hybrid too can misplace such a shell. That near the valence-band top, and at so high a charge, (+2/+1) may not lie in the gap at all, given the error of the correction for the cell's size."], "on DD-RSH-CAM": ["Our DFT code then relaxed the perfect cell and four of the defect's structures in DD-RSH-CAM, on the same lattice. The perfect cell's atoms hardly moved. The valence-band top and the gap of 0.68 eV are DD-RSH-CAM's by our DFT code for the crystal's own cell, whose atoms were relaxed likewise, but on a k-mesh and with its symmetry kept. That hardly changed the gap. DD-RSH-CAM's share of exact exchange falls from 100% at short range to 14% at long range, which is the inverse of the crystal's electronic permittivity, and is half way between at 0.4 Å.", "At each structure's end our DFT code searched for a lower electronic state, with the net spin free. The atoms were held in that search, so it can miss a state that is lower only once they have moved. For the states that count it found none more than 0.03 eV lower.", "With r²SCAN, VASP also relaxed the states that are stable or nearly so in a larger supercell, of 140 atoms whose images lie 13.6 Å apart, and corrected them likewise. That changed their energies by −0.16 eV at +3, −0.04 eV at +2 and −0.04 eV at +1. In that cell they and the perfect crystal were last relaxed with four k-points in place of one, which by itself changed their energies by up to 0.02 eV, except that a state with a trapped or a widely spread carrier kept one, and takes that change from a state without it. DD-RSH-CAM wasn't run in that cell, and its energies at those charges are given the same changes. A still larger cell might move a level by up to as much again, either way. Any other charge takes the change of the nearest one that was repeated without a trapped carrier. Where its own electron is spread and not trapped, that state takes the change of the one without it.", "As the Fermi level rises through the gap, the defect's charge goes from +1 to 0. (+1/0) isn't settled: at a charge of 0, a further electron may well be held like the one before it, but this method can't show by how much. It isn't known whether the defect can turn negative.", "Counting from the valence-band top, the study from r²SCAN's energies, in HSE06's gap of 0.7 eV, has (+3/+2) at 0.43 eV; (+2/+1) at 0.49 eV; (+1/0) not settled. That puts (+3/+2) 0.25 eV and (+2/+1) 0.19 eV below HSE06's conduction-band bottom.", "At a charge of +1, with two unpaired electrons and 86% of the atoms' spin on one Cr, it has 4 N at 1.91 Å, where In had 4 N at 2.16 Å.", "The defect's own relaxation in DD-RSH-CAM gained 0.08 eV at +3, 0.01 eV at +2 and 0.01 eV at +1.", "Where Cr has a partly filled d or f shell, its levels are less sure, since its starting structures and spins come from semilocal functionals, and a hybrid too can misplace such a shell."]}, "run_times": ["HSE06 single point, with a search for lower states, in our DFT code (72 atoms): 283 s on 8 vCPUs (AMD EPYC).", "HSE06 relaxation, with a search for lower states, in our DFT code, 5 runs (72 atoms): 118 to 2,267 s each on 8 vCPUs (AMD EPYC, Intel Xeon).", "HSE06 band edges of the host in our DFT code (4 atoms): 7 s on 16 vCPUs (AMD EPYC).", "HSE06 relaxation of the host's own cell in our DFT code (4 atoms): 11 s on 8 vCPUs (AMD EPYC).", "DD-RSH-CAM single point, with a search for lower states, in our DFT code (72 atoms): 389 s on 8 vCPUs (AMD EPYC).", "DD-RSH-CAM relaxation, with a search for lower states, in our DFT code, 5 runs (72 atoms): 257 to 2,639 s each on 8 vCPUs (AMD EPYC, Intel Xeon).", "DD-RSH-CAM band edges of the host in our DFT code, 2 runs (4 atoms): 10 to 19 s each on 16 vCPUs (AMD EPYC, Intel Xeon).", "DD-RSH-CAM relaxation of the host's own cell in our DFT code (4 atoms): 12 s on 8 vCPUs (AMD EPYC).", "HSE06 single point of a reference in our DFT code, 2 runs (1 to 2 atoms): 24 to 151 s each on 8 vCPUs (AMD EPYC, Intel Xeon).", "r²SCAN single point, with a search for lower states, in our DFT code, 4 runs (72 atoms): 39 to 167 s each on 8 vCPUs (AMD EPYC, Intel Xeon).", "r²SCAN single point of a reference in our DFT code, 2 runs (1 to 2 atoms): 5 to 21 s each on 8 vCPUs (AMD EPYC, Intel Xeon)."]}